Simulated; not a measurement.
{"title": "On bare anatase TiO₂(101), one Ti atom takes 4 CH₃COO", "sort": "removal by an acid", "process": "A model of a step in thermal atomic layer etching. Materials and reagents are varied systematically, so this pair needn't be a known or workable etch.", "surface": "bare anatase TiO₂(101). The reacting atom is one of the top Ti atoms, chosen for its low coordination. It starts with 5 O as neighbours.", "notation": "Each energy is that of its equation's right side less the left, so it's negative where energy is released. What isn't in square brackets is a gas.", "series": [{"series": "On oxides, a metal atom takes 4 CH₃COO", "what_changes": "the surface", "here": "bare anatase TiO₂(101)"}, {"series": "On bare anatase TiO₂(101), one Ti atom takes 4 of an anionic ligand", "what_changes": "the ligand", "here": "CH₃COO"}, {"series": "On bare anatase TiO₂(101), one Ti atom takes one CH₃COO after another", "what_changes": "their number", "here": 4}, {"series": "On oxides, a metal atom takes as many CH₃COO as its valence", "what_changes": "the surface", "here": "bare anatase TiO₂(101)"}], "method": {"slab": "The slab was cut from the bulk crystal, with 4 corrugated layers, of which the lowest is held. Its back is bare and relaxed. For this record DFT relaxed all but the 48 held atoms of the slab's 192 (Ti₆₄O₁₂₈), in a periodic cell of 12.73 by 12.73 Å at 107° (1.55 nm²) that is 32.5 Å high.", "dft": "Plane-wave PAW DFT in our DFT code, with a cutoff of 570 eV (around which the plane waves fade out), the Γ point alone, Gaussian smearing of 0.02 eV and a dipole correction. Each gas is one molecule in a box, at the same cutoff. Structures were converged on r²SCAN+rVV10's own forces, to 0.03 eV/Å unless a doubt says otherwise, by our optimiser, in which a learned potential only chooses the next point. Each energy is then a single point with a search for lower electronic states, magnetic ones included. The values in HSE06-D3(BJ), rev-vdW-DF2, RPBE and ωB97M-V are such single points on r²SCAN+rVV10's structures, and not those methods' own minima or saddles. RPBE has no dispersion term, so can put a state that dispersion binds, as it does a large adsorbed molecule, far too high.", "search": "Each changed surface was searched with the potential PET-MAD-S 1.6, learned from r²SCAN without spin, with D3(BJ) added, in 432 to 720 relaxations from random starts, short hot dynamics, ligands placed anew, hops of anions and hops of protons. Only forms in which every ligand is whole and bonded to the reacting atom, and no other metal atom has moved by over 1.6 Å, were counted. Those counts include a deeper search, from new starts and with more moves of anions, for the surface with 3 CH₃COO on its Ti atom and 3 H on its O atoms, the surface with 4 CH₃COO on its Ti atom and 4 H on its O atoms and the surface without its Ti atom and with 4 H in its place. The vacancy was also searched without the limit on moves, which gained 0.1 eV at most. Molecules' shapes and spins were searched with the learned potential OrbMol-v2. DFT relaxed the lowest one or few of each, and its own lowest is given. A lower form may exist.", "crystal": "The bulk crystal is TiO₂ in the space group I4_1/amd, relaxed in r²SCAN+rVV10, with a 6×6×7 mesh of k-points."}, "known_errors": ["This sort missed our check against whether acetylacetone etches oxide powders continuously, a little or not at all, which tests only an order. Over 9 cases, the energy of an atom's whole removal from one flat face in r²SCAN+rVV10 put 7 of 20 like pairs (35%) in the measured order, where the mark was 75% and chance gives 50%. So these energies alone don't tell which oxides an acid etches. No other acid was tested. Split afterwards, 4 of 6 pairs of one valence were right, but only 3 of the other 14. The likely reason is that these energies lack the entropy of the gas that is used up, and so favour a metal that takes more ligands.", "A search with twice the effort and another seed led DFT to a form of one of the changed surfaces over 0.1 eV lower in 11 of 46 repeated cases (by up to 1.33 eV). Those repeats were made without any deeper search. On halides, slabs with 1.5 to 2.1 times the atoms changed 12 cases' energies by 0.076 eV on average (2.1% of their mean size), and by at most 0.22. VASP, on the same structures and where it found the same total moments, changed 26 cases' energies by 0.035 eV on average (1.3% of their mean size), and by at most 0.18. A finer k-mesh changed 24 cases' energies by 0.007 eV on average (0.2% of their mean size), and by at most 0.08.", "With two or more ligands on the atom, one search alone can miss a far lower form. ", "Molecules and crystals passed our check of the changes between like cases, against measured or tabulated enthalpies, which include the vibrations that these energies lack. r²SCAN+rVV10's mean errors, with their shares of the enthalpies' mean size, were 0.17 eV (5%) for 19 sublimations of halides, 0.10 eV (9%) for 13 gaseous dimers and adducts, 0.31 eV (33%) for 9 gas reactions that each exchange two to four F for Cl (half of it from InF₃ alone) and 0.33 eV (35%) for 4 reactions that form gaseous acetylacetonates. In the first two groups its values mostly lie above the enthalpies. On r²SCAN+rVV10's structures the four shares were 4, 8, 50 and 52% in HSE06-D3(BJ); 11, 10, 39 and 46% in rev-vdW-DF2; 43, 42, 41 and 53% in RPBE; 4, 5, 35 and 24% in ωB97M-V.", "Energies are electronic ones, extrapolated to no smearing, with no zero-point, thermal or entropy terms and no spin–orbit coupling. They hold for this slab and coverage, and the slab's size wasn't varied for this case.", "These are differences between minima. No barrier was calculated, nor any decomposition of the ligands, and each gas is the one written molecule, though some would condense or form larger ones."], "values": [{"quantity": "energy to take up the last ligand from its acid", "definition": "[the surface with 3 CH₃COO on its Ti atom and 3 H on its O atoms] + CH₃COOH → [the surface with 4 CH₃COO on its Ti atom and 4 H on its O atoms]", "eV": {"r²SCAN+rVV10": -1.1, "HSE06-D3(BJ)": -1.13, "rev-vdW-DF2": -1.02, "RPBE": -0.57, "ωB97M-V": -1.28}, "agreement": "The 4 methods with dispersion agree on the sign, and span 0.26 eV, or 24% of r²SCAN+rVV10's value. RPBE, without dispersion, has the same sign as r²SCAN+rVV10."}, {"quantity": "energy for the atom to leave with its ligands", "definition": "[the surface with 4 CH₃COO on its Ti atom and 4 H on its O atoms] → [the surface without its Ti atom and with 4 H in its place] + Ti(CH₃COO)₄", "eV": {"r²SCAN+rVV10": 3.65, "HSE06-D3(BJ)": 4.05, "rev-vdW-DF2": 3.06, "RPBE": 0.5, "ωB97M-V": 3.95}, "agreement": "The 4 methods with dispersion agree on the sign, and span 0.99 eV, or 27% of r²SCAN+rVV10's value. RPBE, without dispersion, has the same sign as r²SCAN+rVV10."}, {"quantity": "energy of the whole removal from this site", "definition": "[the starting surface] + 4 CH₃COOH → [the surface without its Ti atom and with 4 H in its place] + Ti(CH₃COO)₄", "eV": {"r²SCAN+rVV10": -1.22, "HSE06-D3(BJ)": -0.44, "rev-vdW-DF2": -0.91, "RPBE": 0.07, "ωB97M-V": -0.94}, "agreement": "The 4 methods with dispersion agree on the sign, and span 0.78 eV, or 64% of r²SCAN+rVV10's value. RPBE, without dispersion, has the opposite sign to r²SCAN+rVV10."}, {"quantity": "energy of the whole removal from the bulk crystal", "definition": "[one Ti atom's share of the bulk crystal] + 4 CH₃COOH → Ti(CH₃COO)₄ + 2 H₂O", "eV": {"r²SCAN+rVV10": 0.34, "HSE06-D3(BJ)": 0.92, "rev-vdW-DF2": 0.4, "RPBE": 0.43, "ωB97M-V": 0.56}, "agreement": "The 4 methods with dispersion agree on the sign, and span 0.58 eV, or 171% of r²SCAN+rVV10's value. RPBE, without dispersion, has the same sign as r²SCAN+rVV10."}], "notes": ["In the search for the surface with 3 CH₃COO on its Ti atom and 3 H on its O atoms, the learned potential met a form 0.45 eV below its own lowest, in which a ligand was no longer bonded to the reacting atom, and which DFT didn't calculate. That form was passed over, so the state may be metastable.", "With 3 CH₃COO, 1 of the surface's own O has changed site. That state's energy includes this, on which the methods can differ much.", "In the search for the surface with 4 CH₃COO on its Ti atom and 4 H on its O atoms, the learned potential met a form 0.33 eV below its own lowest, in which a ligand was no longer bonded to the reacting atom, and which DFT didn't calculate. That form was passed over, so the state may be metastable.", "With 4 CH₃COO, the Ti atom has moved 3.1 Å from its site, and is already partly removed.", "Around the vacancy, 1 proton lies under the surface, and no way there was calculated. So that state's energy isn't that of binding on top."], "states": {"about": "All of these are r²SCAN+rVV10's, unless a key names another method. An atom's number is its place in the cell, and a bonded neighbour is any atom within about 1.3 times the sum of the covalent radii. A slab's gap and edges are those of the whole thin slab at its k-points, surface states and underside included, so they aren't the material's own. Where a molecule has no bound empty level, its LUMO is a state of its box. The dipole is the whole cell's, and is positive where its positive end is on top. Numbers differ from state to state. Positions are those of the reacting atom, its ligands and their bonded neighbours, or of the atoms around a vacancy, with the vacuum along +z.", "each": [{"state": "the starting surface", "formula": "Ti₆₄O₁₂₈", "bonded_neighbours_Å": {"Ti181": "O149 1.77, O189 1.82, O173 1.97, O175 1.97, O164 2.03"}, "bonds_that_tie_it_to_the_surface_Å": {"Ti181": [1.77, 1.82, 1.97, 1.97, 2.03]}, "bader_charges_e": {"Ti181": 2.29}, "gap_eV": {"r²SCAN+rVV10": 2.84, "HSE06-D3(BJ)": 3.98}, "band_edges_from_the_vacuum_eV": {"r²SCAN+rVV10": {"highest_filled": -7.83, "lowest_empty": -4.99}, "HSE06-D3(BJ)": {"highest_filled": -8.55, "lowest_empty": -4.58}}, "dipole_e_Å": 0.01, "positions_Å": "O149 4.03 8.75 16.42; O164 6.37 7.03 17.39; O173 4.08 6.37 18.14; O175 6.32 9.41 18.14; Ti181 4.79 8.19 17.92; O189 3.51 9.14 18.80"}, {"state": "the surface with 3 CH₃COO on its Ti atom and 3 H on its O atoms", "formula": "Ti₆₄C₆H₁₂O₁₃₄", "other_starts_relaxed_by_dft_lie_higher_by_eV": [0.06, 0.25, 0.77, 0.83, 0.92, 0.93], "bonded_neighbours_Å": {"Ti181": "O164 1.90, O149 1.92, O175 1.95, O173 2.04, O203 2.09, O210 2.19, O197 2.40", "H193": "O189 0.97", "H201": "O186 0.97", "H202": "O189 0.97"}, "bonds_that_tie_it_to_the_surface_Å": {"Ti181": [1.9, 1.92, 1.95, 2.04]}, "ligands'_bonds_to_metal_atoms_Å": ["CH₃COO: O194–Ti182 2.09, O197–Ti157 2.08, O197–Ti181 2.40", "CH₃COO: O203–Ti181 2.09, O206–Ti183 2.03", "CH₃COO: O210–Ti181 2.19, O213–Ti179 2.03"], "rise_from_its_starting_place_Å": 0.32, "bader_charges_e": {"Ti181": 2.36, "O194": -1.25, "O197": -1.27, "O203": -1.24, "O206": -1.23, "O210": -1.26, "O213": -1.25, "sum over the ligands": -1.97}, "gap_eV": {"r²SCAN+rVV10": 2.69, "HSE06-D3(BJ)": 3.85}, "dipole_e_Å": 0.79}, {"state": "the surface with 4 CH₃COO on its Ti atom and 4 H on its O atoms", "formula": "Ti₆₄C₈H₁₆O₁₃₆", "other_starts_relaxed_by_dft_lie_higher_by_eV": [0.06, 0.12, 0.2, 0.38], "bonded_neighbours_Å": {"Ti181": "O189 1.66, O196 1.96, O200 1.97, O215 2.00, O210 2.00", "H214": "O188 0.97", "H222": "O175 0.99", "H223": "O173 0.99", "H224": "O191 0.97"}, "bonds_that_tie_it_to_the_surface_Å": {"Ti181": [1.66]}, "ligands'_bonds_to_metal_atoms_Å": ["CH₃COO: O193–Ti179 2.10, O196–Ti181 1.96", "CH₃COO: O200–Ti181 1.97, O203–Ti184 2.12", "CH₃COO: O207–Ti183 2.12, O210–Ti181 2.00", "CH₃COO: O215–Ti181 2.00, O218–Ti182 2.09"], "rise_from_its_starting_place_Å": 2.63, "bader_charges_e": {"Ti181": 2.32, "O193": -1.25, "O196": -1.26, "O200": -1.24, "O203": -1.28, "O207": -1.25, "O210": -1.28, "O215": -1.24, "O218": -1.28, "sum over the ligands": -2.67}, "gap_eV": {"r²SCAN+rVV10": 2.84, "HSE06-D3(BJ)": 3.97}, "band_edges_from_the_vacuum_eV": {"r²SCAN+rVV10": {"highest_filled": -6.53, "lowest_empty": -3.68}, "HSE06-D3(BJ)": {"highest_filled": -7.24, "lowest_empty": -3.27}}, "dipole_e_Å": 1.11, "positions_Å": "O173 3.97 6.49 17.76; O175 6.14 9.51 17.72; Ti179 2.46 5.21 18.09; Ti181 3.44 8.97 20.55; Ti182 -0.51 9.74 18.15; Ti183 7.08 11.29 18.03; Ti184 1.71 12.78 18.13; O188 8.73 7.82 18.84; O189 3.07 9.28 18.96; O191 5.51 12.22 18.88; O193 3.34 5.25 20.00; C194 4.11 5.90 20.73; C195 4.99 5.17 21.69; O196 4.23 7.18 20.72; H197 6.03 5.44 21.50; H198 4.75 5.47 22.71; H199 4.87 4.09 21.58; O200 2.73 10.53 21.51; C201 2.13 11.56 21.01; C202 0.93 12.07 21.74; O203 2.54 12.11 19.97; H204 0.14 11.32 21.65; H205 1.16 12.17 22.80; H206 0.59 13.01 21.31; O207 7.27 10.43 19.96; C208 6.51 9.72 20.66; C209 7.11 8.69 21.55; O210 5.24 9.84 20.63; H211 8.11 8.99 21.87; H212 6.47 8.47 22.41; H213 7.22 7.78 20.95; H214 9.12 8.64 19.17; O215 1.77 8.07 21.19; C216 0.58 8.28 20.78; C217 -0.47 7.35 21.30; O218 0.29 9.23 20.01; H219 -0.28 6.36 20.87; H220 -0.39 7.27 22.38; H221 -1.46 7.70 21.01; H222 5.25 9.33 17.33; H223 3.90 7.37 17.32; H224 4.98 11.77 19.55"}, {"state": "CH₃COOH", "formula": "C₂H₄O₂", "bonded_neighbours_Å": {"H1": "O2 0.97"}, "bader_charges_e": {"H1": 0.59, "O5": -1.23}}, {"state": "the surface without its Ti atom and with 4 H in its place", "formula": "Ti₆₃H₄O₁₂₈", "other_starts_relaxed_by_dft_lie_higher_by_eV": [0.05, 0.14], "bonded_neighbours_Å": {"H192": "O175 0.98", "H193": "O188 0.96", "H194": "O149 0.97", "H195": "O173 0.98", "O188": "H193 0.96, Ti157 1.92", "O149": "H194 0.97, Ti133 1.99, Ti157 1.99", "O164": "Ti156 1.84, Ti154 1.84", "O175": "H192 0.98, Ti182 1.96, Ti156 2.02", "O173": "H195 0.98, Ti179 1.96, Ti154 2.02"}, "gap_eV": {"r²SCAN+rVV10": 2.83, "HSE06-D3(BJ)": 3.96}, "dipole_e_Å": 0.21, "positions_Å": "O149 4.02 8.76 16.40; O164 6.36 7.03 17.34; O173 4.00 6.24 18.33; O175 6.42 9.52 18.33; O188 3.60 9.07 18.82; H192 5.49 9.35 18.58; H193 3.29 9.30 19.71; H194 4.75 8.22 16.74; H195 3.89 7.18 18.58"}, {"state": "Ti(CH₃COO)₄", "formula": "TiC₈H₁₂O₈", "other_starts_relaxed_by_dft_lie_higher_by_eV": [0.11], "bonded_neighbours_Å": {"Ti1": "8 O at 2.06 to 2.11, C24 2.45, C10 2.45, C3 2.45, C17 2.45"}, "bader_charges_e": {"Ti1": 2.33, "O2": -1.18, "O5": -1.2, "O9": -1.18, "O12": -1.2, "O16": -1.2, "O19": -1.18, "O23": -1.2, "O26": -1.18}, "homo_lumo_gap_eV": {"r²SCAN+rVV10": 3.7, "HSE06-D3(BJ)": 5.05}, "positions_Å": "Ti1 10.37 8.61 10.04; O2 10.52 10.70 9.74; C3 10.91 10.83 10.93; C4 11.23 12.16 11.53; O5 11.00 9.76 11.63; H6 10.49 12.38 12.30; H7 11.20 12.93 10.77; H8 12.20 12.11 12.01; O9 9.76 8.86 8.04; C10 9.60 7.61 7.94; C11 9.16 6.95 6.69; O12 9.85 6.92 8.99; H13 9.99 6.38 6.28; H14 8.84 7.69 5.96; H15 8.35 6.25 6.90; O16 12.24 8.66 9.16; C17 12.66 7.75 9.96; C18 14.06 7.24 9.85; O19 11.85 7.31 10.81; H20 14.16 6.69 8.91; H21 14.75 8.08 9.81; H22 14.29 6.59 10.69; O23 8.40 9.11 10.38; C24 8.32 8.26 11.34; C25 7.06 8.09 12.11; O26 9.36 7.59 11.59; H27 6.88 9.00 12.68; H28 6.23 7.98 11.42; H29 7.13 7.24 12.78"}, {"state": "H₂O", "formula": "H₂O", "bonded_neighbours_Å": {"H1": "O2 0.96"}, "bader_charges_e": {"H1": 0.57, "O2": -1.14}}]}, "run_times": ["r²SCAN+rVV10 relaxation in our DFT code, with the learned potential PET-MAD choosing the steps, 19 runs (192 to 224 atoms): 89 to 292 s each on 16 vCPUs (AMD EPYC, Intel Xeon).", "r²SCAN+rVV10 single point in our DFT code, with a search for lower electronic states, 19 runs (192 to 224 atoms): 175 to 719 s each on 16 vCPUs (AMD EPYC, AMD EPYC 9755, Intel Xeon, Intel Xeon 6975P-C).", "search for low forms with the learned potential PET-MAD and D3(BJ), 11 runs (195 to 224 atoms): 2,716 to 9,593 s each on 16 vCPUs (AMD EPYC, Intel Xeon).", "search for low forms with the learned potential PET-MAD and D3(BJ) (192 atoms): 4,160 s on 32 vCPUs (AMD EPYC).", "rev-vdW-DF2 single point in our DFT code, with a search for lower electronic states, 5 runs (192 to 224 atoms): 127 to 890 s each on 16 vCPUs (AMD EPYC, Intel Xeon, Intel Xeon 6975P-C).", "RPBE single point in our DFT code, with a search for lower electronic states, 5 runs (192 to 224 atoms): 111 to 264 s each on 16 vCPUs (AMD EPYC, Intel Xeon, Intel Xeon 6975P-C).", "HSE06-D3(BJ) single point in our DFT code, with a search for lower electronic states, 3 runs (192 to 195 atoms): 24 to 30 s each on one H200.", "ωB97M-V single point in our DFT code, with a search for lower electronic states, 3 runs (192 to 195 atoms): 55 to 65 s each on one H200.", "HSE06-D3(BJ) single point in our DFT code, with a search for lower electronic states, 2 runs (216 to 224 atoms): 31 to 32 s each on one H100.", "ωB97M-V single point in our DFT code, with a search for lower electronic states, 2 runs (216 to 224 atoms): 84 to 91 s each on one H100.", "search for a molecule's low forms with the learned potential OrbMol-v2, 3 runs (3 to 29 atoms): 8 to 89 s each on 8 vCPUs (AMD EPYC, Intel Xeon).", "r²SCAN+rVV10 relaxation of a molecule in our DFT code, with the learned potential OrbMol-v2 choosing the steps, 4 runs (3 to 29 atoms): 14 to 179 s each on 16 vCPUs (AMD EPYC, Intel Xeon).", "r²SCAN+rVV10 single point of a molecule in our DFT code, with a search for lower electronic states, 2 runs (3 to 8 atoms): 32 to 40 s each on 8 vCPUs (AMD EPYC).", "rev-vdW-DF2 single point of a molecule in our DFT code, with a search for lower electronic states, 2 runs (3 to 8 atoms): 18 to 25 s each on 8 vCPUs (AMD EPYC).", "RPBE single point of a molecule in our DFT code, with a search for lower electronic states, 2 runs (3 to 8 atoms): 11 to 12 s each on 8 vCPUs (AMD EPYC).", "HSE06-D3(BJ) single point of a molecule in our DFT code, with a search for lower electronic states, 2 runs (3 to 8 atoms): 20 to 28 s each on 8 vCPUs (AMD EPYC).", "ωB97M-V single point of a molecule in our DFT code, with a search for lower electronic states, 2 runs (3 to 8 atoms): 66 to 117 s each on 8 vCPUs (AMD EPYC).", "r²SCAN+rVV10 single point of a molecule in our DFT code, with a search for lower electronic states, 2 runs (29 atoms): 108 to 204 s each on 16 vCPUs (Intel Xeon).", "rev-vdW-DF2 single point of a molecule in our DFT code, with a search for lower electronic states (29 atoms): 36 s on 16 vCPUs (AMD EPYC).", "RPBE single point of a molecule in our DFT code, with a search for lower electronic states (29 atoms): 56 s on 16 vCPUs (AMD EPYC).", "HSE06-D3(BJ) single point of a molecule in our DFT code, with a search for lower electronic states (29 atoms): 100 s on 16 vCPUs (AMD EPYC).", "ωB97M-V single point of a molecule in our DFT code, with a search for lower electronic states (29 atoms): 476 s on 16 vCPUs (Intel Xeon).", "r²SCAN+rVV10 single point of the bulk crystal in our DFT code, with a search for lower electronic states (6 atoms): 10 s on 16 vCPUs (AMD EPYC).", "rev-vdW-DF2 single point of the bulk crystal in our DFT code, with a search for lower electronic states (6 atoms): 6 s on 16 vCPUs (AMD EPYC).", "RPBE single point of the bulk crystal in our DFT code, with a search for lower electronic states (6 atoms): 8 s on 16 vCPUs (AMD EPYC).", "HSE06-D3(BJ) single point of the bulk crystal in our DFT code, with a search for lower electronic states (6 atoms): 13 s on one H200.", "ωB97M-V single point of the bulk crystal in our DFT code, with a search for lower electronic states (6 atoms): 15 s on one H200."]}